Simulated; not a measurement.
{"formula": "Rb2KPuO5", "space_group": "Immm", "property": "magnetic ground state among collinear orders", "method": {"name": "r²SCAN", "program": "dft", "known_error": "On compounds of Ce, Yb and the actinides in our tests, it told rightly whether a magnet has a net moment or is an antiferromagnet in 29 of 41, and gave moments to 30 of 43 that have no magnetic order."}, "notes": ["The moments are spins alone, and a site's is that within a sphere whose radius is about 0.4 of its atom's shortest bond.", "A label such as O2 counts that element's sites, in the structure's order.", "The values with spin–orbit coupling rest on a further run, with no atom moved and the spins started along c. All the others leave it out. A small change in an actinide's spin doesn't show that the coupling matters little.", "A partly filled 5f shell has several states in r²SCAN, and a calculation can end in one that is up to 0.1 eV per atom above the lowest, with another gap and another ranking of the magnetic orders.", "The moments on plutonium are the spins alone, without the orbital moment, which opposes the spin and is usually as large or larger. The real moments on plutonium, and their order, may be quite different, or they may vanish.", "r²SCAN puts the filled 5f levels of plutonium too high and the empty ones too low, so the real gap may be much wider than r²SCAN's, as it was by 1.5 to 2 eV in our tests of three dioxides.", "With spin–orbit coupling a gap in r²SCAN is usually too narrow, so it needn't be nearer the real one than the gap without."], "caution": "Some of these results are doubtful; see the notes after them.", "values": {"magnetic_order": "antiferromagnetic", "kind_of_order_is_decided_in_this_method": true, "net_moment_μB_per_formula_unit": 0.0, "site_moments_μB": {"Pu": [1.09, -1.09], "O2": [0.06, -0.06]}, "with_spin_orbit": {"sizes_of_spin_moments_μB": {"Pu": 1.02}}, "without_it_on_the_same_k_points": {"sizes_of_spin_moments_μB": {"Pu": 1.09}}, "list_of_orders": [{"order": "the ground state's order (spins opposed in all of the Pu–Pu pairs at 4.30 Å, all at 6.19 Å and half at 7.50 Å)", "energy_meV_per_magnetic_atom": -9.0}, {"order": "spins opposed in all of the Pu–Pu pairs at 4.30 Å, none at 6.19 Å and half at 7.50 Å", "energy_meV_per_magnetic_atom": -9.0}, {"order": "parallel spins", "energy_meV_per_magnetic_atom": 0}, {"order": "spins opposed in none of the Pu–Pu pairs at 4.30 Å, all at 6.19 Å and half at 7.50 Å", "energy_meV_per_magnetic_atom": 0.0}]}, "structure": {"cell": {"a": 4.304, "b": 6.187, "c": 12.968}, "sites": [["Rb", "4i", 0, 0, 0.2767], ["K", "2b", 0, 0.5, 0.5], ["Pu", "2d", 0.5, 0, 0.5], ["O", "2c", 0.5, 0.5, 0], ["O", "8l", 0, 0.2805, 0.1061]], "relaxed_in": "r²SCAN", "starting_structure": "a calculated one from the Alexandria database"}, "ground_state": {"method": "r²SCAN", "program": "dft", "energy_above_hull_meV_per_atom": 0}, "notes_on_the_results": {"notes": ["By their coarse meshes of k-points, the list's energies can be several meV off.", "Spins are opposed in all of the Pu–Pu pairs at 4.30 Å and in all at 6.19 Å. The spins form alternating (110) layers, 3.5 Å apart. The pairs that O bridges at over 140° are Pu–O–Pu at 4.30 Å (180°), all opposed.", "This is the lowest state found from six collinear starts. The list's distances and energies, per Pu, are from rougher runs with fewer k-points, on the structure relaxed from parallel spins. With the full k-points, and relaxed only where that promised a gain, this state lies 9.1 meV per Pu below parallel spins. Relaxing this order promised next to no gain, so its structure is the one to which the parallel start relaxed. The list leaves out further states, from +0.1 up."]}}